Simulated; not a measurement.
{"formula": "LaCu9Ag2", "space_group": "R-3m", "property": "optical response and colour of a metal", "method": {"name": "r²SCAN", "program": "dft", "known_error": "In our tests on 21 metals, its reflectance near 633 nm missed the measured one by 4 percentage points in the median, but by 19 to 28 in copper, TiN and AuAl₂, and in an earlier test by 38 in VN."}, "notes": ["The spectrum is that of independent particles, without local fields or spin–orbit coupling. The free electrons' damping isn't calculated, but taken as 0.1 eV. The transitions between bands are smeared by 0.1 eV, and their lifetimes, which would smooth peaks and dips, are left out.", "A reflectance is a flat surface's at normal incidence, and the colour is that of its mirror reflection in daylight. They and ε are means over polarisations. The film is free-standing and has that mean ε, and the sunlight is AM1.5G. The sphere is far smaller than the wavelength, and a value for a range is a mean over photon energy. The dip is the lowest clear local minimum from 390 to 750 nm, and its place is only rough.", "r²SCAN puts the filled d bands of Cu too high, so any transitions from them begin too low, in a true metal by some tenths of an eV. r²SCAN misplaces the f levels of La, so the transitions from or to them are unreliable.", "The lowest plasmon is taken as the first energy at which ε₁ rises through zero with an ε₂ under 2, or under 5 if that zero is sharp. The strongest peak of energy loss can lie far higher."], "structure": {"cell": {"a": 5.014, "c": 23.823}, "sites": [["La", "3a", 0, 0, 0], ["Cu", "3b", 0, 0, 0.5], ["Cu", "6c", 0, 0, 0.3334], ["Cu", "18h", 0.1651, 0.8349, 0.2475], ["Ag", "6c", 0, 0, 0.1464]], "relaxed_in": "r²SCAN", "starting_structure": "a calculated one from the Alexandria database"}, "values": {"unscreened_plasma_energy_of_free_electrons_eV": 4.27, "least_unscreened_plasma_energy_over_polarisations_eV": 4.08, "polarisation_of_plasmon_and_onset": "along c", "lowest_plasmon_eV": 7.96, "interband_onset_eV": null, "reflectance_percent": {"450 nm": 54, "550 nm": 57, "633 nm": 64, "650 nm": 66}, "permittivity_at_633_nm": {"ε1": -9.4, "ε2": 14}, "dip_in_reflectance": {"wavelength_nm": 460, "reflectance_percent": 54}, "interband_ε2": {"0.5 eV": 139, "0.75 eV": 65, "1 eV": 40, "1.25 eV": 30, "1.5 eV": 23, "2 eV": 13, "3 eV": 12, "5 eV": 5.7}, "plasmonic_quality_−ε1/ε2_at_633_nm": 0.68, "colour_CIELAB": {"L*": 81, "a*": 3, "b*": 3, "C*": 5}, "sunlight_absorbed_by_an_opaque_piece_percent": 32, "daylight_through_a_10_nm_film_percent": 31, "width_of_hyperbolic_range_eV": 0.0, "absorption_of_a_small_sphere_in_water_um2_per_um3": {"400 to 700 nm": 19, "700 to 1350 nm": 4.0}, "mean_interband_ε2_from_800_to_2500_nm": 52}, "ground_state": {"method": "r²SCAN", "program": "dft", "energy_above_hull_meV_per_atom": 30, "magnetic_order": "none"}, "notes_on_the_results": {"notes": ["The free electrons' plasma energy is 4.27 eV (4.1 across c and 4.6 along c). The plasmon is given for light polarised along c, where the crystal conducts best. With the transitions between bands, the lowest plasmon lies at 7.96 eV, where that polarisation's ε₁ rises through zero and ε₂, with the free electrons' part, is 1.9. By axis, the lowest plasmons are: none under 8 eV across c and 7.96 eV along c.", "For light polarised along c, the ε₂ of the transitions between bands is already over 1 at 0.3 eV, the lowest energy that is looked at, so no onset is given. A clear window, in which it stays under 1 just above the plasmon, is looked for only where the plasmon lies under 5 eV.", "At 633 nm, depending on the polarisation, it reflects 64% across c and 66% along c, a contrast of 3 points by the unrounded values.", "The absorption of a small sphere of it in water has no strong, clear peak between 0.5 and 5 eV, but rises to 78 μm² per μm³ by 5 eV. The sphere's plasmon needs ε₁ near −3.5 and a small ε₂."]}, "run_times": {"this_property": ["r²SCAN single point with independent-particle optics (12 atoms, 392 k-points, 177 bands, k·p interpolation between the k-points): 1.8 min on 4 vCPUs (AMD EPYC)."]}}